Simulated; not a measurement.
{"formula": "Sr2Mn2SnO8", "space_group": "C2/m", "property": "magnetic ordering temperature, exchange couplings and magnons", "method": {"name": "r²SCAN+U (U = 1.7 eV on Mn) fit to collinear orders' energies, with a classical Monte Carlo", "program": "The DFT code and UppASD 6.0.2", "known_error": "On oxides and fluorides with a U it was mostly too low, and came within a quarter of the measured ordering temperature for 7 of 9 in our first test but only 1 of 11 in a second, where it gave 0.1 to 2 times the measured one, and it was far too high for a ferromagnetic iodide."}, "notes": ["The couplings are from the energies of collinear orders, with the relaxed crystal held. 19 runs were made, in cells of up to 26 atoms. The k-meshes have 30 to 60 points.", "The magnons are from linear spin-wave theory without anisotropy.", "The Curie–Weiss temperature is much rougher than an ordering temperature, and can have the wrong sign where couplings compete.", "A coupling's neighbours are the number of such pairs that an atom of its first site has, on average.", "With the same couplings, quantum spins S would have mean-field and Curie–Weiss temperatures (S + 1)/S times as large as these classical ones.", "With a U the couplings and magnons may still be too strong. Classical spins order too low, which can hide that in the temperature.", "The values leave out spin–orbit coupling.", "The remaining notes are on the crystal's structure and ground state.", "In our tests on oxides, the gap in r²SCAN with a U missed measured ones by 0.5 eV on average, and was about as often too wide as too narrow.", "r²SCAN+U can choose the wrong magnetic order, or give one to a crystal that really has none."], "values": {"neel_temperature_K": 13, "mean_field_temperature_K": 40, "curie_weiss_temperature_K": 33, "model_keeps_the_order": true, "magnon_bandwidth_meV": 16, "fastest_magnon_speed_km_per_s": 0.52, "slowest_magnon_speed_km_per_s": 0.28, "mean_spins_with_what_they_induce_μB": {"Mn": 3.0}, "chief_couplings": [{"pair": "Mn–Mn", "distance_Å": 2.84, "neighbours": 1, "spins": "parallel", "J_meV": 4.68}, {"pair": "Mn–Mn", "distance_Å": 3.09, "neighbours": 1, "spins": "parallel", "J_meV": 6.6}, {"pair": "Mn–Mn", "distance_Å": 5.32, "neighbours": 2, "spins": "opposed", "J_meV": -0.18}, {"pair": "Mn–Mn", "distance_Å": 5.86, "neighbours": 2, "spins": "parallel", "J_meV": 0.07}, {"pair": "Mn–Mn", "distance_Å": 5.93, "neighbours": 2, "spins": "parallel", "J_meV": -1.05}, {"pair": "Mn–Mn", "distance_Å": 6.03, "neighbours": 2, "spins": "opposed", "J_meV": -0.17}, {"pair": "Mn–Mn", "distance_Å": 6.15, "neighbours": 2, "spins": "opposed", "J_meV": -0.1}, {"pair": "Mn–Mn", "distance_Å": 6.57, "neighbours": 4, "spins": "parallel", "J_meV": 0.04}]}, "structure": {"cell": {"a": 11.716, "b": 5.927, "c": 5.321, "beta": 109.77}, "sites": [["Sr", "4i", 0.2775, 0, 0.3213], ["Mn", "4g", 0, 0.2605, 0], ["Sn", "2c", 0, 0, 0.5], ["O", "4i", 0.0936, 0, 0.9122], ["O", "4i", 0.405, 0, 0.0445], ["O", "8j", 0.0973, 0.2323, 0.368]], "relaxed_in": "r²SCAN+U (U = 1.7 eV on Mn)", "starting_structure": "a calculated one from the Open Quantum Materials Database"}, "ground_state": {"method": "r²SCAN+U", "program": "dft", "energy_above_hull_meV_per_atom": 53, "magnetic_order": "antiferromagnetic"}, "notes_on_the_results": {"notes": ["They are fitted to E = −Σ J e·e over pairs of unit vectors, so a positive J favours parallel spins. There are 10 couplings, out to 7.1 Å, which take in those of longer bonds. Of the couplings, 2 are too small to tell from none, and taken as none. The fit misses the energies by 0.06 meV per spin, where those energies span 12 meV per spin.", "All of one atom's couplings add up to: Mn +10.4 meV. In such a sum each counts as positive where it favours this order. In the model, parallel spins lie 0.90 meV per spin above this order, with the structure held.", "In the model this order is stable against every small turn, so no spiral, canting or other order lies lower."]}, "run_times": {"this_property": ["r²SCAN+U single point, 17 runs (26 atoms, spin-polarised): from 8 s (30 k-points) to 42 s (32 k-points) on 16 vCPUs, summing to 3.8 min.", "r²SCAN+U single point, 2 runs (13 atoms, 60 k-points, spin-polarised): 13 to 17 s each on 4 vCPUs (AMD EPYC).", "UppASD, classical Heisenberg Monte Carlo temperature scan with the model's ground state and spin waves (4 spins and 32 couplings per cell, supercells of some thousands of spins): 18 s on 16 vCPUs (AMD EPYC).", "Together these used 67 vCPU-minutes."]}}